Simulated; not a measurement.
{"material": "amorphous SiO₂/largely crystalline HfO₂ with an oxide layer of 75% Nd and 25% In", "family": "dipole layers between amorphous silica and largely crystalline hafnia", "design": {"dopant": "In", "codopant": "Nd", "share": 75}, "added_cations_1e14_per_cm2": {"In": 1.81, "Nd": 5.44}, "method": "Learned potentials made this structure. NEP89 quenched the two films, and PET-MAD relaxed them, and then, with every mass set to 25 u, melted the middle of the stack at 5000 K, held it at 3200 K for 4.5 ps, cooled it to 1400 K in 9 ps and then to 100 K, and relaxed it. r²SCAN in our DFT code at 500 eV (PAW, Γ point, dipole correction) then relaxed it for up to 12 steps, towards 0.12 eV/Å. Atoms tagged 0 stayed where the potentials put them, and those tagged 2 moved as one body. The undoped stacks' and crystalline oxides' values were calculated beforehand in our DFT code, with the same PAW files. A threshold shift is the vacuum step of a blank, which is the same stack with a layer of HfO₂, less this stack's. The learned potential is poor for open 4f shells, so it melted La in place of Nd, and only the DFT relaxation tells the two apart. There Nd is trivalent, with its 4f electrons held in the core, so their levels are left out of the gap.", "check_against_measurements": "This method missed its check: for six elements, differences between mean shifts were 0.32 V off, where 0.25 was allowed and predicting no change gives 0.44. That supports a large change's direction, and not its size. The other quantities are unchecked. No measured shift was compared for In. No measured shift was compared for Nd.", "limits": "There is no silicon channel, gate metal or fixed charge, and the layer was put at the interface by hand. The potentials have no explicit long-range electrostatics. PET-MAD's energies favour large dipoles more than r²SCAN's do, so it probably exaggerates differences between layers. The slab's free faces can set its gap. The melt's height is fixed by an assumed volume for each oxide, which the added thickness mostly repeats.", "note": "This is one small glass. Its step scatters from glass to glass by 0.6 to 1.2 V, depending on the layer, so only the mean of many is a prediction. A state's shares are as our DFT code divides it among the atoms, and another division would give other shares.", "caution": "Some of these results are doubtful; see the notes after them.", "zero_of_the_shifts": "The blank only adds HfO₂ to HfO₂, which should shift nothing, yet its vacuum step lies 0.26 ± 0.05 V from that of the stack with no layer, for an unknown cause. So the zero of these shifts is unsure by about that much, and those from the blank were mostly more negative than the measured ones.", "threshold_shift_of_all_cells_V": {"mean": -0.506, "standard_error": 0.07, "cells": 128, "mean_from_the_stack_with_no_layer": -0.242}, "r2SCAN": {"vacuum_step_hafnia_less_silica_eV": -1.943, "slab_gap_eV": 3.58, "highest_filled_state_shares": {"Si": 0.02, "O": 0.96, "Hf": 0.0, "Nd": 0.02, "In": 0.0}, "lowest_empty_state_shares": {"Si": 0.0, "O": 0.38, "Hf": 0.62, "Nd": 0.0, "In": 0.0}, "threshold_shift_V": 0.47, "largest_force_left_eV_per_angstrom": 0.088, "dopants": {"In": {"effective_coordination_number": 5.15, "oxygen_bond_angstrom": 2.121, "share_of_its_oxygens_on_Si": 0.27, "share_of_its_oxygens_on_Hf": 0.55}, "Nd": {"effective_coordination_number": 4.5, "oxygen_bond_angstrom": 2.342, "share_of_its_oxygens_on_Si": 0.48, "share_of_its_oxygens_on_Hf": 0.38}}, "Si_O_Si_bridges": 42, "oxygens_on_one_Si": 12, "O_O_bonds": 0}, "structure_from_the_learned_potentials": {"cell_angstrom": [10.5, 10.5, 29.0], "elements": "Si Si O O O O O Si O O Si O O O Si O O O Si O O Si Si O O O O Si O O O O Si O Si O Si O Si O O O O O Si O Si Si Si O O Si Si O O O O O O Si O O O O O Si O Si Si O Si O O O O Hf O Hf Hf Hf O O O O O O Hf Hf Hf O O O Hf Hf Hf O O O O O Hf O O O O Hf Hf O O Hf O Hf O O O Hf Hf O O O Hf Hf O O Hf O Hf Hf O Hf O Hf O O O O O O O O O O O O O O O O O Nd Nd O O O O O In Nd Nd O Nd In O Nd", "tags": "00011101010000001100100100011011000111101101111110000000010110110001011022212212211211211212211211212222111122221212121212111122212211111111222211111111111111111111", "positions_angstrom": [[7.484, 8.54, 6.114], [7.099, 0.85, 6.103], [1.597, 6.34, 5.772], [3.934, 10.048, 13.631], [2.752, 9.387, 15.982], [8.444, 7.807, 10.565], [4.735, 9.194, 8.781], [1.512, 8.039, 11.101], [6.748, 2.186, 5.236], [0.184, 8.986, 11.249], [2.865, 2.581, 6.239], [6.34, 3.605, 7.347], [8.898, 7.745, 6.161], [1.711, 3.65, 5.802], [1.023, 4.974, 6.413], [5.766, 0.5, 7.002], [5.248, 4.25, 11.773], [7.841, 4.839, 12.01], [5.43, 6.338, 5.878], [4.28, 2.982, 5.599], [6.958, 2.535, 10.819], [6.027, 9.98, 8.253], [9.657, 0.68, 7.933], [10.331, 2.39, 11.479], [5.428, 6.012, 7.493], [2.886, 7.628, 7.729], [1.308, 4.886, 8.015], [4.163, 5.209, 10.966], [1.015, 6.638, 10.397], [9.919, 5.189, 6.222], [6.506, 0.271, 9.582], [1.94, 2.285, 13.331], [6.574, 5.019, 8.13], [10.076, 2.051, 8.727], [5.82, 3.424, 5.806], [1.844, 2.75, 10.028], [5.85, 1.39, 10.583], [6.257, 0.099, 14.467], [3.038, 2.906, 14.428], [6.456, 7.503, 5.448], [4.428, 1.908, 9.986], [10.239, 4.505, 9.89], [7.07, 8.876, 7.662], [4.805, 6.695, 10.936], [6.733, 4.117, 11.138], [6.636, 4.854, 9.692], [0.289, 2.481, 13.062], [5.047, 0.707, 13.554], [9.159, 9.286, 10.586], [3.097, 2.569, 7.838], [2.08, 8.963, 5.642], [1.762, 10.338, 6.473], [2.645, 7.499, 6.124], [8.332, 1.097, 7.122], [2.472, 10.2, 7.917], [7.482, 9.965, 5.302], [10.321, 6.966, 8.172], [2.591, 8.76, 10.144], [4.007, 6.961, 5.435], [0.493, 5.769, 9.128], [2.803, 5.171, 11.808], [2.395, 1.121, 5.718], [9.415, 10.05, 9.121], [10.473, 8.402, 14.687], [0.201, 0.15, 6.802], [9.241, 6.435, 7.051], [7.943, 5.784, 7.742], [0.228, 2.897, 9.991], [3.154, 8.936, 8.65], [1.999, 7.822, 12.624], [3.307, 2.93, 9.374], [5.884, 4.93, 5.15], [5.502, 4.252, 21.834], [5.504, 7.753, 21.827], [8.03, 0.759, 22.028], [0.109, 8.005, 19.758], [8.027, 7.757, 22.025], [4.246, 0.752, 23.411], [5.342, 0.75, 19.596], [9.495, 4.255, 23.423], [2.776, 7.749, 22.018], [1.17, 6.156, 16.642], [3.994, 5.964, 19.915], [0.255, 0.765, 21.83], [6.517, 4.245, 18.058], [1.113, 6.045, 19.859], [4.247, 4.25, 23.416], [7.888, 2.675, 18.374], [10.157, 7.653, 16.472], [5.535, 2.504, 23.791], [6.431, 7.792, 17.985], [0.251, 4.253, 21.84], [9.496, 7.756, 23.412], [7.656, 5.981, 18.152], [0.172, 4.038, 19.736], [3.096, 2.498, 23.846], [1.442, 9.514, 20.233], [8.822, 2.686, 16.686], [0.287, 9.507, 23.774], [10.35, 3.913, 13.685], [1.664, 9.503, 22.307], [0.253, 7.751, 21.829], [2.78, 0.756, 22.02], [3.097, 9.5, 23.832], [8.984, 4.62, 18.852], [0.364, 0.786, 19.751], [5.164, 4.256, 19.656], [9.451, 9.804, 19.58], [8.346, 6.011, 23.844], [9.499, 0.756, 23.414], [5.506, 0.763, 21.832], [1.66, 2.503, 22.32], [8.666, 9.15, 16.61], [5.535, 9.504, 23.778], [4.233, 0.774, 17.81], [6.912, 6.005, 22.316], [2.934, 2.379, 17.91], [8.027, 4.256, 22.037], [7.017, 0.738, 18.266], [3.097, 6.005, 23.842], [5.108, 7.694, 19.65], [6.914, 9.507, 22.315], [1.452, 2.5, 20.271], [0.898, 8.353, 17.978], [7.85, 9.352, 18.442], [4.144, 2.469, 19.678], [4.244, 7.75, 23.406], [1.659, 6.0, 22.319], [8.348, 9.506, 23.843], [2.534, 5.888, 18.176], [0.286, 6.007, 23.79], [6.911, 2.506, 22.322], [6.637, 9.41, 20.156], [8.338, 10.087, 11.721], [4.164, 9.505, 19.694], [3.015, 4.499, 14.596], [6.616, 6.029, 20.053], [4.796, 7.347, 14.099], [3.704, 7.547, 17.928], [3.79, 4.338, 17.952], [8.348, 2.505, 23.85], [5.535, 6.004, 23.783], [0.287, 2.502, 23.793], [2.776, 4.252, 22.034], [10.258, 1.122, 13.814], [7.846, 7.768, 13.327], [3.845, 4.447, 9.543], [4.453, 2.158, 13.998], [8.832, 6.09, 16.434], [10.426, 4.106, 16.035], [8.554, 9.964, 14.108], [8.954, 7.441, 18.798], [1.516, 0.874, 18.14], [6.631, 2.565, 20.162], [1.278, 3.895, 18.095], [9.496, 2.261, 19.547], [3.262, 6.206, 13.476], [4.912, 8.802, 15.707], [9.336, 6.348, 12.404], [2.569, 2.36, 15.904], [6.241, 8.227, 11.82], [2.713, 9.566, 18.085], [5.565, 0.63, 11.989], [1.707, 9.978, 14.088]]}, "structure_after_r2SCAN": {"cell_angstrom": [10.5, 10.5, 29.0], "elements": "Si Si O O O O O Si O O Si O O O Si O O O Si O O Si Si O O O O Si O O O O Si O Si O Si O Si O O O O O Si O Si Si Si O O Si Si O O O O O O Si O O O O O Si O Si Si O Si O O O O Hf O Hf Hf Hf O O O O O O Hf Hf Hf O O O Hf Hf Hf O O O O O Hf O O O O Hf Hf O O Hf O Hf O O O Hf Hf O O O Hf Hf O O Hf O Hf Hf O Hf O Hf O O O O O O O O O O O O O O O O O Nd Nd O O O O O In Nd Nd O Nd In O Nd", "tags": "00011101010000001100100100011011000111101101111110000000010110110001011022212212211211211212211211212222111122221212121212111122212211111111222211111111111111111111", "positions_angstrom": [[7.484, 8.54, 6.114], [7.099, 0.85, 6.103], [1.597, 6.34, 5.772], [3.667, 10.098, 13.41], [2.302, 9.149, 15.586], [8.193, 8.024, 10.553], [4.735, 9.194, 8.781], [1.402, 8.018, 11.017], [6.748, 2.186, 5.236], [0.069, 8.963, 11.195], [2.865, 2.581, 6.239], [6.34, 3.605, 7.347], [8.898, 7.745, 6.161], [1.711, 3.65, 5.802], [1.023, 4.974, 6.413], [5.766, 0.5, 7.002], [5.233, 4.453, 11.768], [7.833, 4.939, 12.059], [5.43, 6.338, 5.878], [4.28, 2.982, 5.599], [6.867, 2.587, 10.964], [6.027, 9.98, 8.253], [9.657, 0.68, 7.933], [10.226, 2.301, 11.369], [5.428, 6.012, 7.493], [2.886, 7.628, 7.729], [1.308, 4.886, 8.015], [4.156, 5.289, 10.835], [0.921, 6.62, 10.374], [9.919, 5.189, 6.222], [6.493, 0.323, 9.562], [1.833, 2.222, 13.038], [6.574, 5.019, 8.13], [10.076, 2.051, 8.727], [5.82, 3.424, 5.806], [1.829, 2.804, 10.021], [5.827, 1.426, 10.58], [5.92, 0.096, 14.454], [2.85, 2.856, 14.186], [6.456, 7.503, 5.448], [4.391, 1.92, 10.013], [10.18, 4.478, 9.829], [7.07, 8.876, 7.662], [4.717, 6.786, 10.668], [6.73, 4.21, 11.19], [6.676, 4.83, 9.688], [0.18, 2.38, 12.929], [4.819, 0.718, 13.429], [9.044, 9.426, 10.571], [3.097, 2.569, 7.838], [2.08, 8.963, 5.642], [1.762, 10.338, 6.473], [2.645, 7.499, 6.124], [8.332, 1.097, 7.122], [2.472, 10.2, 7.917], [7.482, 9.965, 5.302], [10.321, 6.966, 8.172], [2.523, 8.771, 10.128], [4.007, 6.961, 5.435], [0.449, 5.736, 9.112], [2.763, 5.206, 11.614], [2.395, 1.121, 5.718], [9.376, 10.063, 9.092], [10.035, 8.293, 14.228], [0.201, 0.15, 6.802], [9.241, 6.435, 7.051], [7.943, 5.784, 7.742], [0.21, 2.907, 9.956], [3.154, 8.936, 8.65], [1.86, 7.808, 12.547], [3.295, 2.951, 9.365], [5.884, 4.93, 5.15], [4.933, 4.045, 21.32], [4.936, 7.545, 21.313], [7.461, 0.551, 21.514], [-0.458, 7.783, 19.262], [7.458, 7.55, 21.511], [3.677, 0.545, 22.897], [4.8, 0.531, 19.118], [8.926, 4.047, 22.909], [2.207, 7.542, 21.504], [0.606, 5.973, 16.178], [3.444, 5.762, 19.466], [-0.314, 0.558, 21.315], [5.955, 4.057, 17.535], [0.549, 5.819, 19.357], [3.678, 4.043, 22.902], [7.299, 2.456, 17.82], [9.663, 7.503, 15.975], [4.967, 2.297, 23.277], [5.892, 7.634, 17.441], [-0.318, 4.045, 21.326], [8.927, 7.548, 22.898], [7.083, 5.798, 17.601], [-0.412, 3.822, 19.207], [2.527, 2.291, 23.331], [0.881, 9.312, 19.727], [8.195, 2.337, 16.133], [-0.282, 9.3, 23.26], [10.244, 3.774, 13.587], [1.095, 9.296, 21.792], [-0.316, 7.544, 21.315], [2.211, 0.548, 21.506], [2.528, 9.293, 23.318], [8.461, 4.398, 18.179], [-0.229, 0.575, 19.236], [4.614, 4.056, 19.155], [8.889, 9.571, 19.145], [7.777, 5.803, 23.33], [8.93, 0.549, 22.9], [4.937, 0.555, 21.318], [1.091, 2.295, 21.805], [8.284, 9.065, 16.231], [4.966, 9.296, 23.264], [3.667, 0.529, 17.407], [6.343, 5.798, 21.802], [2.35, 2.169, 17.542], [7.458, 4.048, 21.523], [6.453, 0.506, 17.781], [2.528, 5.798, 23.328], [4.551, 7.473, 19.156], [6.345, 9.3, 21.801], [0.893, 2.292, 19.734], [0.362, 8.147, 17.511], [7.316, 9.149, 17.985], [3.608, 2.256, 19.241], [3.675, 7.542, 22.892], [1.09, 5.792, 21.805], [7.779, 9.298, 23.329], [1.979, 5.684, 17.682], [-0.283, 5.8, 23.276], [6.343, 2.299, 21.807], [6.085, 9.196, 19.67], [8.382, 10.326, 11.711], [3.611, 9.269, 19.254], [2.85, 4.437, 14.448], [6.075, 5.831, 19.521], [4.592, 7.387, 13.758], [3.175, 7.313, 17.469], [3.212, 4.121, 17.548], [7.779, 2.298, 23.336], [4.966, 5.796, 23.269], [-0.281, 2.295, 23.279], [2.207, 4.044, 21.52], [10.161, 1.042, 13.728], [7.389, 8.064, 13.264], [3.908, 4.44, 9.456], [4.316, 2.212, 13.772], [8.272, 5.98, 15.894], [9.695, 4.006, 15.701], [8.215, 10.164, 14.007], [8.38, 7.206, 18.339], [0.915, 0.646, 17.629], [6.088, 2.365, 19.651], [0.681, 3.664, 17.565], [8.92, 2.059, 19.004], [3.049, 6.141, 13.361], [4.522, 8.81, 15.406], [8.986, 6.81, 12.351], [2.323, 2.166, 15.564], [5.782, 8.388, 11.766], [2.158, 9.352, 17.65], [5.504, 0.547, 11.927], [1.399, 9.893, 13.727]]}, "notes_on_the_results": {"known_limit": "Where our DFT code holds a lanthanide's 4f shell in the core, it uses pslibrary's PAW files with an added f projector. That projector was set by agreement with VASP, so a repeat in VASP isn't wholly independent. "}, "run_times": ["melt and quench of 2 cells with the learned potential PET-MAD, 64 runs (164 atoms): 2,383 to 6,488 s each on 4 vCPUs (AMD EPYC, Intel Xeon).", "r²SCAN relaxation in our DFT code, 128 runs (164 atoms): 178 to 1,226 s each on 16 vCPUs (AMD EPYC, Intel Xeon).", "HSE06 single point in our DFT code, 4 runs (164 atoms): 500 to 1,017 s each on 16 vCPUs (AMD EPYC, Intel Xeon)."]}